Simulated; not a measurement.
{"formula": "Pb3SeS2", "space_group": "C2/c", "property": "band gap", "method": {"name": "HSE06, without phonons or spin–orbit coupling, but for the values that name the coupling", "program": "dft", "known_error": "In our tests on 56 compounds of Tl, Pb or Bi, HSE06 without spin–orbit coupling missed the measured gap by 0.5 eV on average, and was usually too wide."}, "notes": ["The change that spin–orbit coupling makes to the gap is from HSE06 made self-consistent with it.", "The gap with the coupling is the one to compare with measurement.", "In our tests on 16 gaps under 4 eV, HSE06 with the coupling was 0.2 eV narrower than measured on average, and it can be 1 eV narrower in an ionic crystal.", "Coordinates of k are in the reciprocal axes of the conventional cell.", "The remaining notes are on the crystal's structure and ground state.", "The ground state's two gaps alone don't show whether spin–orbit coupling has inverted the bands."], "caution": "Some of these results are doubtful; see the notes after them.", "structure": {"cell": {"a": 7.354, "b": 12.762, "c": 7.359, "beta": 109.51}, "sites": [["Pb", "4c", 0.25, 0.25, 0], ["Pb", "8f", 0.2411, 0.0866, 0.5015], ["Se", "4e", 0, 0.5805, 0.25], ["S", "4e", 0, 0.2538, 0.25], ["S", "4e", 0, 0.9154, 0.25]], "relaxed_in": "r²SCAN+rVV10", "starting_structure": "a calculated one from the Alexandria database"}, "values": {"band_gap_eV": 0.77, "gap_type": "direct", "valence_top_at": "Γ", "conduction_bottom_at": "Γ", "least_direct_gap_eV": 0.77, "band_gap_with_spin_orbit_eV": 0.25, "least_direct_gap_with_spin_orbit_eV": 0.25}, "ground_state": {"method": "r²SCAN+rVV10", "program": "dft", "energy_above_hull_meV_per_atom": 6, "band_gap_eV": 0.58, "band_gap_with_spin_orbit_eV": 0.08, "magnetic_order": "none"}, "notes_on_the_results": {"notes": ["The valence bands are as high at the zone-boundary point k = (0, 1, 0), to within 0.01 eV.", "In so narrow a gap the coupling may have inverted the bands, which this calculation doesn't check."]}, "run_times": {"this_property": ["HSE06 single point with band energies, 3 runs (12 atoms): from 13 s (18 k-points, bands at 3 k-points) to 28 s (60 k-points, bands at 3 k-points) on 16 vCPUs (AMD EPYC), summing to 59 s.", "HSE06+SOC single point (12 atoms, 36 k-points): 3.4 min on 16 vCPUs (AMD EPYC).", "HSE06+SOC single point with band energies, 2 runs (12 atoms, 36 k-points, bands at 5 k-points): 2.3 to 2.4 min each on 32 vCPUs (AMD EPYC).", "Together these used 3.7 vCPU-hours."]}}